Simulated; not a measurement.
{"formula": "MoO3", "space_group": "P6/mmm", "property": "dielectric response", "method": {"name": "r²SCAN perturbation theory, at 0 K", "program": "dft", "known_error": "In our tests against measurements, in r²SCAN, electronic permittivities over 5, in transition metals' compounds, were typically 16% too high (12 crystals)."}, "notes": ["The indices and the reflectance, at normal incidence, hold well below the gap and above the vibrations, and the polarisability is by Clausius and Mossotti's relation. A single permittivity is a mean over directions, and the single index and the reflectance follow from the mean electronic permittivity. The principal indices are listed lowest first, and the birefringence is their spread.", "Tensors have x along a and y in the plane of a and b, and a Born tensor is that of the atom at its site's listed position, with a row for each direction of the field. An element's sites are numbered in the structure's order.", "The listed frequencies are harmonic, at Γ and transverse, with each degenerate set given once, and a negative one is imaginary. Stability away from Γ wasn't calculated."], "caution": "Some of these results are doubtful; see the notes after them.", "values": {"static_permittivity": null, "electronic_permittivity": 9.63, "ionic_permittivity": null, "refractive_index": 3.1, "principal_refractive_indices": [3.011, 3.011, 3.279], "birefringence": 0.267, "reflectance_below_the_gap": 0.263, "electronic_polarisability_Å3_per_formula_unit": 10.5, "static_permittivity_tensor": null, "electronic_permittivity_tensor": [[9.07, 0, 0], [0, 9.07, 0], [0, 0, 10.7]], "born_charges_e": [{"site": "Mo", "mean": 13.91, "tensor": [[9.44, 0, 0], [0, 17.06, 0], [0, 0, 15.23]]}, {"site": "O1", "mean": -4.97, "tensor": [[-1.36, 0, 0], [0, -2.3, 0], [0, 0, -11.26]]}, {"site": "O2", "mean": -4.47, "tensor": [[-10.0, 0, 0], [0, -1.42, 0], [0, 0, -1.98]]}], "infrared_active_frequencies_cm-1": [-472, -403, 202, 285, 442, 520, 535], "permittivity_that_each_adds": null, "other_optical_frequencies_cm-1": [-348, -347, 76, 129, 245, 323, 328, 332, 390, 432, 450, 480, 495, 567, 927], "highest_polar_longitudinal_frequency_cm-1": 857}, "measured": ["Measured on MoO3 (Pnma): electronic permittivity 5 (300 K, average over directions).", "Measured on MoO3 (Pnma): electronic permittivity 5.31.", "Measured on MoO3 (orthorhombic alpha, Pnma): highest zone-centre phonon 994 cm⁻¹ (powder, micro-Raman).", "Measured on MoO3 (orthorhombic alpha, Pnma): highest zone-centre phonon 996 cm⁻¹ (300 K, micro-Raman).", "Measured on MoO3 (α, orthorhombic, Pnma): highest zone-centre phonon 995 cm⁻¹ (powder, Raman-active modes only, Raman scattering).", "Measured on MoO3 (Pnma): refractive index 2.3."], "structure": {"cell": {"a": 7.375, "c": 3.79}, "sites": [["Mo", "3f", 0.5, 0, 0], ["O", "3g", 0.5, 0, 0.5], ["O", "6l", 0.2149, 0.4298, 0]], "relaxed_in": "r²SCAN", "starting_structure": "a calculated one from the Alexandria database"}, "ground_state": {"method": "r²SCAN", "program": "dft", "energy_above_hull_meV_per_atom": 111, "magnetic_order": "none"}, "notes_on_the_results": {"notes": ["The least direct gap is only 1.00 eV in r²SCAN, whose gaps are usually too narrow, so the electronic permittivity and the figures that grow with it may be too large. In our tests r²SCAN's ε∞ was 7% above measurement in GaAs, but 29% in Cu₂O, whose band edge has d states.", "The static permittivity is too unsure to count as a result. A vibration at Γ is imaginary, at 472i cm⁻¹, so in r²SCAN the crystal would distort, unless zero-point motion or heat holds it. The ions' response holds only at a minimum. Moving the atoms along the vibration at 472i cm⁻¹ would lower the space group to P6mm. From the electrons and the real vibrations alone, the static permittivity would be 14.0 in the plane of a and b and 15.4 along c, with a mean of 14.4. That leaves out a polar vibration that came out imaginary or at zero, so a real crystal's value may be far higher for a field along that vibration's dipole.", "The lowest optical vibration's kinetic energy is 68% O and 32% Mo, and the highest one's 100% O.", "By site, the lowest vibration's kinetic energy is 41% O1, 32% Mo and 27% O2.", "With so narrow a gap the electronic permittivity can be far off.", "The structure's symmetry forbids piezoelectricity.", "The remaining notes are on the crystal's structure and ground state.", "The crystal lies 111 meV per atom above another structure of this formula, one from the Materials Project in space group P2_1/c.", "Another structure of this formula, a measured one (COD 9014987) in space group Pnma, lies 83 meV per atom below the crystal.", "In r²SCAN, a gap as narrow as this crystal's is often half the real one, or less."]}, "run_times": {"this_property": ["r²SCAN DFPT Γ-point phonons, permittivity and Born charges with their ground state (12 atoms, 200 k-points, 1,024-point k-mesh for the density and further k-points of its own for the field's response): 74 s on 16 vCPUs (AMD EPYC)."]}}